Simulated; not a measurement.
{"what": "The passage of one Pt atom through monolayer 1H-MoS₂ with Re in place of one Mo.", "series": ["Metals through monolayer 1H-MoS₂ with Re in place of one Mo (the metal changes)", "Pt through openings in monolayer 1H-MoS₂ (the opening changes)"], "method": "Plane-wave PAW DFT in our DFT code, with a smooth cutoff about 570 eV, Gaussian smearing of 0.01 eV, a dipole correction and a search for lower electronic states at each minimum and top. Structures, and every value that names no other method, are from r²SCAN+rVV10 on Γ alone, at its own lattice constant. The values of HSE06+rVV10, rev-vdW-DF2, RPBE are single points at those structures, and not their own minima or saddles. HSE06's rVV10 has our DFT code's own fitted damping. RPBE has no dispersion. Each value under energies includes the change that r²SCAN+rVV10 gave on a Γ-centred 3×3 k-mesh. The periodic cell is neutral, with one guest, and the sheet free-standing, with no substrate, metal film or field. Energies are static, with no zero-point or thermal terms, and with collinear spin and no spin–orbit coupling.", "search": "The learned potential PET-MAD-S 1.6 proposed the structures: it dropped the atom on up to ten spots of each face (or of one, where they're alike) and put it at 16 random places in the sheet, all within 2.4 Å of the defect's middle, and relaxed 12 ways through, of which 3 had their minima relaxed in DFT. The minima and tops given here were then relaxed in r²SCAN+rVV10, with every atom free and the cell fixed, the tops by a climbing elastic band. The atom was also dropped into the widest channel in r²SCAN+rVV10 itself. The path is the lowest over all those hops, which may be joined through copies by symmetry. Hops that looked far lower than the highest weren't climbed. No path was tried on which the atom stays behind in place of one of the sheet's, so a lower route may exist. The landings and the path were chosen on the coarser k-mesh. In choosing the deepest minimum, one more within 0.15 eV of the lowest was also compared on the finer one.", "lab_check": "The barriers are unchecked, as we found no measured one for a metal's passage through a known opening. Against related measurements, mostly on supported sheets or bulk crystals, r²SCAN+rVV10 missed two of our marks. Taking a top under the free atom's energy plus 0.3 eV as passable, it gave 4 of 5 reported outcomes (3 of them inferred with DFT's help), but not the only one that was blocked, Au at bilayer silica. For K on graphene it gave a binding 46% (0.46 eV) stronger, and a height just over 7% lower, than those on graphite, against marks of 25% and 7%. It met our marks on 6 bond lengths in graphene's holes (1.2% off on average; 4 are EXAFS fits of N-doped carbon powders) and on adatoms' sites and magnetism (5 of 6 right, but not Co's site).", "known_errors": "The search can miss a lower path or minimum. A second one, with other random starts and twice the effort, moved 5 of 58 random cases' barriers by over 0.1 eV: one down by 0.4 eV (53%), and four up by 8 to 14%. Another learned potential led DFT to a barrier over 0.1 eV lower in 2 of 27 (by 4 to 5%), and to such a deeper minimum in 1 of 28 (by 7% of its binding). Cells about twice as large moved 10 barriers by 0.05 eV on average (1.5% of their mean, but 45% of the smallest), and their binding energies by up to 7%, though the cases that depend most on the k-mesh weren't among them. In 4 cases VASP, on the same structures, differed by up to 0.02 eV in the barrier (at most 8%) and up to 0.13 eV in the binding energy (29% of that one).", "definitions": "A minimum counts if the guest has pulled none of the sheet's atoms from its place and lies within 3.2 Å of the defect's axis, or else only where no other was found. A landing is the lowest such one that an atom dropped from that side relaxed into, which can lie within the sheet, or at which the proposed paths stopped at over 2.1 Å from the middle on that side, if the way from there has the same top. A barrier is the path's top over that landing, so it leaves out the energy to get away again afterwards. The binding energy is the free atom's and the empty sheet's, less that of the deepest minimum that counts, which needn't lie on the path. A height is over the sheet's middle plane, as that lies about the atom. The solid metal is fcc Pt.", "doubts": ["Some of these results are doubtful; see the notes after them."], "empty_sheet": {"cell": "Mo26S54Re1", "unstrained_lattice_constant_A": 3.172, "faces_are_alike": true, "widest_straight_channel_radius_to_the_nuclei_A": 1.83, "cell_moment_muB": {"r²SCAN+rVV10": 1.0, "HSE06+rVV10": 1.0, "rev-vdW-DF2": 1.0, "RPBE": 1.0}, "about_the_moments": "On the finer k-mesh r²SCAN+rVV10 gives the cell 0.78 μB, so these moments, and the splitting of any levels, come partly from the coarser one.", "highest_filled_and_lowest_empty_level_from_the_upper_vacuum_eV": {"r²SCAN+rVV10": [-4.59, -4.41], "HSE06+rVV10": [-4.72, -4.29]}, "about": "This is the lowest form that was found from starts near the plain cut. One whose atoms have hopped to other sites could be lower.", "largest_move_as_the_opening_relaxed_A": 0.03}, "free_atom_moment_muB": {"r²SCAN+rVV10": 2.0, "HSE06+rVV10": 2.0, "rev-vdW-DF2": 2.0, "RPBE": 2.0}, "energies": {"barrier_from_above_eV": {"r²SCAN+rVV10": 3.63, "HSE06+rVV10": 3.19, "rev-vdW-DF2": 3.77, "RPBE": 4.16}, "binding_energy_eV": {"r²SCAN+rVV10": 3.21, "HSE06+rVV10": 2.86, "rev-vdW-DF2": 3.24, "RPBE": 2.34}, "top_over_the_free_atom_eV": {"r²SCAN+rVV10": 0.48, "HSE06+rVV10": 0.27, "rev-vdW-DF2": 0.62, "RPBE": 1.97}, "top_over_the_deepest_minimum_eV": {"r²SCAN+rVV10": 3.69, "HSE06+rVV10": 3.13, "rev-vdW-DF2": 3.87, "RPBE": 4.31}, "deepest_minimum_over_the_solid_metal_eV": {"r²SCAN+rVV10": 2.9}, "top_over_the_solid_metal_eV": {"r²SCAN+rVV10": 6.59}, "deepest_minimum_over_an_adatom_on_the_perfect_sheet_eV": {"r²SCAN+rVV10": -0.1, "HSE06+rVV10": 0.02, "rev-vdW-DF2": -0.16, "RPBE": -0.2}, "top_over_an_adatom_on_the_perfect_sheet_eV": {"r²SCAN+rVV10": 3.59, "HSE06+rVV10": 3.15, "rev-vdW-DF2": 3.71, "RPBE": 4.11}}, "agreement": {"barrier_from_above": "The 4 functionals span 0.97 eV (27% of r²SCAN+rVV10's value), and agree on the sign.", "binding_energy": "The 4 functionals span 0.90 eV (28% of r²SCAN+rVV10's value), and agree on the sign.", "top_over_the_free_atom": "The 4 functionals span 1.70 eV (354% of r²SCAN+rVV10's value), and agree on the sign."}, "rates": {"about": "log₁₀ of the passages a second of an atom at the upper landing, by Arrhenius's law with an assumed, and not calculated, attempt frequency of 10¹³ per second. It leaves out getting away on the far side, and the atom's leaving by easier ways.", "at_100_C": {"r²SCAN+rVV10": -36.0, "HSE06+rVV10": -30.1, "rev-vdW-DF2": -37.9, "RPBE": -43.2, "spread_in_decades": 13.1}, "at_400_C": {"r²SCAN+rVV10": -14.2, "HSE06+rVV10": -10.9, "rev-vdW-DF2": -15.2, "RPBE": -18.1, "spread_in_decades": 7.3}}, "landing_from_above": {"height_A": 2.7, "nearest_neighbours_A": {"S": [2.28, 2.28, 2.28], "Mo": [2.7]}, "guest_hirshfeld_moment_muB": 0.01, "guest_bader_charge_e": 0.09, "largest_move_of_a_sheet_atom_A": 0.18, "cell_moment_muB": {"r²SCAN+rVV10": 1.0, "HSE06+rVV10": 1.0, "rev-vdW-DF2": 1.0, "RPBE": 1.0}, "about_the_moments": "On the finer k-mesh r²SCAN+rVV10 gives the cell 0.78 μB, so these moments, and the splitting of any levels, come partly from the coarser one.", "highest_filled_and_lowest_empty_level_from_the_upper_vacuum_eV": {"r²SCAN+rVV10": [-4.45, -4.26], "HSE06+rVV10": [-4.59, -4.15]}}, "deepest_minimum": {"height_A": 2.79, "nearest_neighbours_A": {"S": [2.27, 2.27, 2.27], "Re": [2.81]}, "guest_hirshfeld_moment_muB": 0.33, "guest_bader_charge_e": 0.02, "largest_move_of_a_sheet_atom_A": 0.16, "cell_moment_muB": {"r²SCAN+rVV10": 1.0, "HSE06+rVV10": 1.0, "rev-vdW-DF2": 1.0, "RPBE": 1.0}, "highest_filled_and_lowest_empty_level_from_the_upper_vacuum_eV": {"r²SCAN+rVV10": [-4.77, -4.42], "HSE06+rVV10": [-4.86, -4.22]}}, "top_of_the_path": {"height_A": -0.15, "nearest_neighbours_A": {"S": [2.26, 2.3, 2.34, 2.54], "Re": [2.46], "Mo": [2.58, 2.72]}, "guest_hirshfeld_moment_muB": 0.13, "guest_bader_charge_e": 0.01, "sheet_bonds_opened": ["Mo–Re from 3.18 to 3.77 Å", "Mo–Re from 3.18 to 4.73 Å", "Mo–Re from 3.18 to 5.03 Å", "Re–S from 2.38 to 4.02 Å", "Re–S from 2.38 to 4.24 Å"], "sheet_bonds_made": ["Re–S from 3.99 to 2.47 Å", "Re–S from 3.99 to 2.42 Å"], "largest_move_of_a_sheet_atom_A": 1.61, "cell_moment_muB": {"r²SCAN+rVV10": 1.0, "HSE06+rVV10": 3.0, "rev-vdW-DF2": 1.0, "RPBE": 1.0}, "highest_filled_and_lowest_empty_level_from_the_upper_vacuum_eV": {"r²SCAN+rVV10": [-5.2, -4.95], "HSE06+rVV10": [-5.43, -4.74]}, "energy_of_bending_the_sheet_alone_eV": 6.78}, "lower_minimum_with_an_atom_of_the_sheet_out_of_its_place": {"under_the_deepest_that_counts_eV": 0.39, "height_A": -1.94, "from_the_axis_A": 1.7, "nearest_neighbours_A": {"S": [2.16], "Mo": [2.67, 2.69], "Re": [2.69]}, "sheet_bonds_opened": ["Re–S from 2.38 to 4.75 Å", "Mo–S from 2.41 to 4.39 Å", "Mo–S from 2.41 to 3.93 Å"]}, "path": {"about": "From above to below, in r²SCAN+rVV10, without the finer mesh. Energies count from the landing from above, and the images' include the smearing's entropy.", "steps": [{"minimum_eV": 0.0, "height_A": 2.7, "nearest_neighbours_A": {"S": [2.28, 2.28, 2.28], "Mo": [2.7]}}, {"hop": "not climbed, as it looked far lower than the highest"}, {"minimum_eV": 0.41, "height_A": 3.61, "nearest_neighbours_A": {"S": [2.06]}}, {"hop": "a copy of another by symmetry", "top_eV": 3.45, "images_height_A": [3.61, 3.43, 3.09, 2.77, 2.36, 1.65, 0.96, 0.67, 0.63], "images_eV": [0.41, 0.54, 0.33, 0.07, 0.55, 1.88, 3.05, 3.45, 3.39], "images_cell_moment_muB": [1.0, 1.0, 1.0, 1.0, 1.0, 1.0, 1.0, 1.0, 1.0], "its_dips_relaxed": [{"minimum_eV": 0.03, "height_A": 2.79, "nearest_neighbours_A": {"S": [2.27, 2.27, 2.27], "Re": [2.81]}}]}, {"minimum_eV": 3.39, "height_A": 0.63, "nearest_neighbours_A": {"S": [2.27, 2.35, 2.5, 2.51], "Re": [2.45], "Mo": [2.75, 2.75]}}, {"hop": "climbed", "top_eV": 3.69, "images_height_A": [0.63, 0.49, 0.14, -0.15, -0.5, -0.63], "images_eV": [3.39, 3.4, 3.69, 3.69, 3.4, 3.39], "images_cell_moment_muB": [1.0, 1.0, 1.0, 1.0, 1.0, 1.0]}, {"minimum_eV": 3.39, "height_A": -0.63, "nearest_neighbours_A": {"S": [2.27, 2.35, 2.5, 2.51], "Re": [2.45], "Mo": [2.75, 2.75]}}, {"hop": "climbed", "top_eV": 3.45, "images_height_A": [-0.63, -0.67, -0.96, -1.65, -2.36, -2.77, -3.09, -3.43, -3.61], "images_eV": [3.39, 3.45, 3.05, 1.88, 0.55, 0.07, 0.33, 0.54, 0.41], "images_cell_moment_muB": [1.0, 1.0, 1.0, 1.0, 1.0, 1.0, 1.0, 1.0, 1.0], "its_dips_relaxed": [{"minimum_eV": 0.03, "height_A": -2.79, "nearest_neighbours_A": {"S": [2.27, 2.27, 2.27], "Re": [2.81]}}]}, {"minimum_eV": 0.41, "height_A": -3.61, "nearest_neighbours_A": {"S": [2.06]}}, {"hop": "not climbed, as it looked far lower than the highest"}, {"minimum_eV": 0.0, "height_A": -2.7, "nearest_neighbours_A": {"S": [2.28, 2.28, 2.28], "Mo": [2.7]}}], "crosses_this_far_from_the_axis_A": 1.0, "higher_paths_tops_eV": [4.1, 4.21]}, "structures": {"about": "Cartesian positions in Å, from r²SCAN+rVV10, of the guest and of 24 of the sheet's atoms about its way.", "cell": [[14.276, 8.242, 0.0], [-14.276, 8.242, 0.0], [0.0, 0.0, 17.0]], "empty": ["Mo 3.18 0.01 0.00", "S -3.18 1.84 1.56", "S -3.18 1.84 -1.56", "Re 0.00 0.00 0.00", "S 1.57 -0.91 1.54", "S 1.57 -0.91 -1.54", "Mo -1.60 2.75 0.00", "S 0.00 1.81 1.54", "S 0.00 1.81 -1.54", "S -1.59 4.58 1.56", "S -1.59 4.58 -1.56", "Mo 1.60 2.75 0.00", "S 3.18 1.84 1.56", "S 3.18 1.84 -1.56", "Mo -1.58 -2.76 0.00", "S 0.00 -3.67 1.56", "S 0.00 -3.67 -1.56", "Mo 1.58 -2.76 0.00", "S -3.17 -3.66 1.56", "S -4.76 -0.91 1.56", "S -4.76 -0.91 -1.56", "Mo -3.18 0.01 0.00", "S -1.57 -0.91 1.54", "S -1.57 -0.91 -1.54"], "landing_from_above": ["Pt -3.16 0.00 2.78", "Mo 3.18 0.01 -0.01", "S -3.17 1.99 1.65", "S -3.18 1.81 -1.49", "Re 0.02 0.01 0.03", "S 1.60 -0.92 1.54", "S 1.56 -0.90 -1.54", "Mo -1.58 2.77 0.02", "S 0.01 1.83 1.55", "S -0.01 1.81 -1.52", "S -1.57 4.61 1.56", "S -1.59 4.57 -1.56", "Mo 1.60 2.76 0.00", "S 3.19 1.84 1.55", "S 3.17 1.84 -1.57", "Mo -1.57 -2.79 0.02", "S 0.02 -3.70 1.56", "S 0.00 -3.67 -1.57", "Mo 1.58 -2.77 -0.01", "S -3.17 -3.68 1.57", "S -4.88 -0.99 1.65", "S -4.73 -0.90 -1.48", "Mo -3.17 0.01 0.08", "S -1.45 -0.99 1.64", "S -1.59 -0.90 -1.47"], "deepest_minimum": ["Pt 0.00 0.00 2.84", "Mo 3.19 0.02 0.01", "S -3.19 1.84 1.57", "S -3.17 1.83 -1.55", "Re 0.00 0.00 0.04", "S 1.67 -0.97 1.65", "S 1.55 -0.90 -1.49", "Mo -1.61 2.75 0.01", "S 0.00 1.93 1.65", "S 0.00 1.79 -1.49", "S -1.59 4.59 1.56", "S -1.59 4.57 -1.56", "Mo 1.61 2.75 0.01", "S 3.19 1.84 1.57", "S 3.17 1.83 -1.55", "Mo -1.58 -2.77 0.01", "S 0.00 -3.69 1.57", "S 0.00 -3.67 -1.55", "Mo 1.58 -2.77 0.01", "S -3.18 -3.68 1.56", "S -4.77 -0.92 1.56", "S -4.75 -0.91 -1.56", "Mo -3.19 0.02 0.01", "S -1.67 -0.97 1.65", "S -1.55 -0.90 -1.49"], "top_of_the_path": ["Pt -0.97 0.26 -0.20", "Mo 3.65 -0.29 0.03", "S -3.25 1.81 1.49", "S -3.28 1.84 -1.58", "Re 1.44 0.73 0.00", "S 1.84 -0.99 1.56", "S 1.89 -0.99 -1.56", "Mo -1.66 2.89 -0.04", "S -0.03 1.91 1.49", "S -0.02 1.86 -1.62", "S -1.62 4.63 1.57", "S -1.60 4.67 -1.59", "Mo 1.54 3.17 0.05", "S 3.11 1.72 1.53", "S 3.12 1.70 -1.44", "Mo -1.73 -2.79 -0.07", "S -0.04 -3.56 1.50", "S 0.00 -3.59 -1.57", "Mo 1.70 -2.81 -0.01", "S -3.26 -3.67 1.53", "S -4.97 -1.00 1.59", "S -5.03 -1.01 -1.62", "Mo -3.52 -0.12 -0.06", "S -1.87 -1.00 1.51", "S -2.00 -1.07 -1.71"]}, "notes_on_the_results": {"doubts": ["The top is a crossing of two electronic states, and not a smooth saddle. Other functionals would put that crossing elsewhere, so their single points there are probably too low."]}, "run_times": ["relaxation with r²SCAN+rVV10 in our DFT code (3 atoms): 6 s on 8 vCPUs (AMD EPYC).", "starting structures, relaxed by the learned potential PET-MAD-S 1.6 (81 atoms): 41 s on 4 vCPUs (AMD EPYC).", "r²SCAN+rVV10 relaxations in our DFT code, with searches for lower electronic states, 14 runs (81 to 82 atoms): 72 to 662 s each on 16 vCPUs (AMD EPYC, Intel Xeon, Intel Xeon 6975P-C).", "a search for resting places and paths, by the learned potential PET-MAD-S 1.6 (82 atoms): 1,203 s on 8 vCPUs (Intel Xeon).", "r²SCAN+rVV10 climbing elastic band in our DFT code, with a search for lower electronic states at its top, 5 runs (82 atoms): 1,605 to 2,098 s each on 16 vCPUs (AMD EPYC).", "single points in our DFT code, with searches for lower electronic states, by r²SCAN+rVV10, rev-vdW-DF2, RPBE, 5 runs (1 to 82 atoms): 229 to 3,313 s each on 16 vCPUs (AMD EPYC, Intel Xeon, Intel Xeon 6975P-C).", "HSE06+rVV10 single point in our DFT code, started from r²SCAN+rVV10's, with searches for lower electronic states, 3 runs (82 atoms): 38 to 72 s each on one H100.", "single points in our DFT code, with searches for lower electronic states, by r²SCAN+rVV10 (81 atoms): 603 s on 16 vCPUs (Intel Xeon).", "HSE06+rVV10 single point in our DFT code, started from r²SCAN+rVV10's, with searches for lower electronic states, 2 runs (1 to 81 atoms): 34 to 45 s each on one H200.", "r²SCAN+rVV10 relaxation of the solid metal in our DFT code (1 atoms): 10 s on 8 vCPUs (AMD EPYC)."]}